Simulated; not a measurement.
{"formula": "Zn2CrWO6", "space_group": "P2_1/c", "property": "Bader charges", "method": {"name": "r²SCAN+U (U = 1 eV on Cr and 3 eV on W), with Bader's analysis of the density", "program": "our DFT code", "known_error": "In our tests on over 100 crystals, our DFT code's and VASP's mean charges of an element differed by 0.01 e in the median, and by about 0.3 e at most, in perchlorates, where our DFT code's match a calculation with all the electrons."}, "notes": ["A Bader charge is not an oxidation state: in a salt it's usually smaller, and in an alloy it also counts how the atoms share the space.", "Our own script averages the atoms' charges, and gives any maximum of the density on a bond between two like atoms of a non-metal or metalloid to those atoms.", "The values leave out spin–orbit coupling.", "The remaining notes are on the crystal's structure and ground state.", "The gap in r²SCAN+U may be too narrow, but a U on Mo or W can also open a gap in a crystal that is really a metal.", "The magnetic orders were compared without spin–orbit coupling, which is strong on W, and can change which is lowest.", "r²SCAN+U can choose the wrong magnetic order, or give one to a crystal that really has none."], "caution": "The crystal's structure or ground state is in some doubt; see the notes after the results.", "values": {"mean_charges_e": {"Zn": 1.36, "Cr": 1.9, "W": 2.88, "O": -1.25}, "mean_basin_volumes_Å3": {"Zn": 9.1, "Cr": 7.8, "W": 9.5, "O": 11.0}}, "structure": {"cell": {"a": 5.16, "b": 5.197, "c": 9.121, "beta": 123.89}, "sites": [["Zn", "4e", 0.2408, 0.0281, 0.7513], ["Cr", "2a", 0, 0, 0], ["W", "2d", 0.5, 0, 0.5], ["O", "4e", 0.1366, 0.0867, 0.2509], ["O", "4e", 0.239, 0.6724, 0.0611], ["O", "4e", 0.3937, 0.1761, 0.0667]], "relaxed_in": "r²SCAN+U (U = 1 eV on Cr and 3 eV on W)", "starting_structure": "a calculated one from the Alexandria database"}, "ground_state": {"method": "r²SCAN+U", "program": "our DFT code", "energy_above_hull_meV_per_atom": 102, "magnetic_order": "ferromagnetic"}, "notes_on_the_results": {"notes": ["The remaining notes are on the crystal's structure and ground state.", "Another structure of this formula, one from the Materials Project in space group P1, lies 10 meV per atom below the crystal.", "The lowest calculated mixture of competing phases rests on the fitted energy of W, with which that metal's compounds are usually off by 0.1 eV for each of its atoms, and seldom by over 0.3. Alloys and other metal-rich compounds of W are left out in r²SCAN+U, and one of them might lower the mixture.", "The gap depends on the magnetic order: on the k-points of the final runs in r²SCAN+U, an order with opposed spins at +3.2 meV per Cr or W atom has a gap about 0.3 eV wider than the given order's."]}, "run_times": {"this_property": ["Our DFT code, r²SCAN+U single point with Bader charges (20 atoms, 200 k-points, spin-polarised): 61 s on 16 vCPUs (Intel Xeon)."]}}